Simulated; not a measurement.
{"formula": "Bi2In3O8", "space_group": "C2/m", "property": "band gap", "method": {"name": "HSE06, without phonons or spin–orbit coupling", "program": "dft", "known_error": "In our tests HSE06 and r²SCAN disagreed on which magnets are half-metals, as on Co₂MnSi and Co₂FeSi, and we have no test of one spin's gap against measurement."}, "notes": ["HSE06 exaggerates a metal's splitting of the spins, and can make a half-metal of one that really has no such gap, or no moments.", "The calculation keeps the crystal's symmetry, so it could miss a gap that needs orbitals or charges to order, or atoms to pair.", "The remaining notes are on the crystal's structure and ground state.", "Without a U, r²SCAN can turn an insulating oxide or halide with moments into a metal.", "r²SCAN can give a metal moments that are too large, or that the real one lacks, and can choose the wrong order."], "caution": "The crystal's structure or ground state is in some doubt; see the notes after the results.", "values": {"band_gap_eV": 0.0, "gap_of_one_spin_eV": 3.28, "sizes_of_the_largest_moments_within_atomic_spheres_μB": {"O": 0.14}}, "structure": {"cell": {"a": 11.556, "b": 6.495, "c": 5.45, "beta": 112.24}, "sites": [["Bi", "4i", 0.2865, 0, 0.835], ["In", "2a", 0, 0, 0], ["In", "4h", 0, 0.259, 0.5], ["O", "4i", 0.1056, 0, 0.4276], ["O", "4i", 0.396, 0, 0.5878], ["O", "8j", 0.1193, 0.2273, 0.9176]], "relaxed_in": "r²SCAN", "starting_structure": "a calculated one from the Alexandria database"}, "ground_state": {"method": "r²SCAN", "program": "dft", "energy_above_hull_meV_per_atom": 101, "band_gap_eV": 0.0, "band_gap_with_spin_orbit_eV": 0.0, "magnetic_order": "ferromagnetic", "kind_of_order_is_decided_in_this_method": false}, "notes_on_the_results": {"notes": ["It is a half-metal in HSE06: the majority spin has a gap of 3.28 eV, with the Fermi level about 0.3 eV above the gap's lower edge.", "In r²SCAN it isn't a half-metal.", "The remaining notes are on the crystal's structure and ground state.", "The magnetic order is undecided, since no order with opposed spins was tried.", "By the formula's charges, its Bi has a partly filled s shell, so in the real crystal those ions may split into two valences, and have no moments. In our tests the lowest forms of BaBiO₃, SrBiO₃ and BiO₂ had two Bi sites and no moments."]}, "run_times": {"this_property": ["HSE06 single point with band energies (13 atoms, 105 k-points, bands at 13 k-points, spin-polarised): 18 min on 16 vCPUs (AMD EPYC)."]}}